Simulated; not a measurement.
{"formula": "MnFe3As4", "space_group": "Pm", "property": "magnetic moments under pressure", "method": {"name": "r²SCAN, from cells of slightly less and more volume with the shape and atoms relaxed, at 0 K", "program": "dft", "known_error": "In our tests of r²SCAN on three strongly magnetic metals, the net moment's fall with pressure was within 12% of the measured one in two of them, but three times too small in YFe₂, and in 29 crystals whose d ln m/d ln V was 1 or more, another meta-GGA found no magnetic order in half, and typically differed by a factor of two in the rest."}, "notes": ["The remaining notes are on the crystal's structure and ground state.", "r²SCAN puts the magnetic metals Cr, Fe and Co too low in energy beside many of their compounds, so one that has been made can seem unstable, most of all where that element is among its competing phases.", "r²SCAN can give a metal moments that are too large, or that the real one lacks, and can choose the wrong order."], "structure": {"cell": {"a": 5.574, "b": 3.417, "c": 6.176, "beta": 89.96}, "sites": [["Mn", "1a", 0, 0, 0], ["Fe", "1a", 0.4981, 0, 0.9134], ["Fe", "1b", 0.4858, 0.5, 0.4984], ["Fe", "1b", 0.987, 0.5, 0.4144], ["As", "1a", 0.2046, 0, 0.6279], ["As", "1a", 0.6996, 0, 0.2873], ["As", "1b", 0.2899, 0.5, 0.1359], ["As", "1b", 0.7773, 0.5, 0.7778]], "relaxed_in": "r²SCAN", "starting_structure": "a guess, made by putting other elements into another crystal's structure, and relaxing or resizing it with learned potentials"}, "values": {"log_moment_slope_with_log_volume": 1.74, "hydrostatic_bulk_modulus_GPa": 73.7}, "ground_state": {"method": "r²SCAN", "program": "dft", "energy_above_hull_meV_per_atom": 38, "magnetic_order": "ferrimagnetic"}, "notes_on_the_results": {"notes": ["With 2% less and more volume (steps of 0.02 in ln V), and the shape and atoms relaxed, in the same magnetic order, the pressure changes by +1.56 and −1.39 GPa, which is a bulk modulus of 73.7 GPa. Each 1% of volume changes a by 0.23%, b by 0.42% and c by 0.35%, and the angles too.", "The integral of the spin density's size, which is 1.37 μB per atom, changes by −3.55% when squeezed and by +3.43% when stretched, so d ln m/d ln V is 1.74. The net moment changes by +0.010 and −0.011 μB per formula unit."]}, "run_times": {"this_property": ["r²SCAN relaxation in a fixed cell, 7 runs (8 atoms, 720 k-points, spin-polarised): from 53 s (2 steps) to 3.1 min (4 steps) on 16 vCPUs, summing to 11 min."]}}